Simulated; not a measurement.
{"formula": "Zn(VO)2(PO4)2", "space_group": "Fdd2", "property": "relaxed structure and formation energy", "method": {"name": "r²SCAN+U (U = 1 eV on V)", "program": "dft", "known_error": "On oxides and halides with a U in our tests, it missed measured formation enthalpies by 0.03 eV per atom and volumes by 1% on average. Its competing phases and elements may have used any of our builds. Put on one zero, their energies agreed within 0.13 meV per atom in nine of ten, but about one magnetic run in fifty ended in another state."}, "notes": ["A learned potential took the relaxation's first steps, and DFT finished it. No distortion of lower symmetry was looked for, except any that an order of spins or orbitals brings, so the crystal may be unstable against one.", "The hull is built from a list of measured and predicted phases of these elements, in the same method. Most of those were relaxed by a learned potential and then loosely by DFT, which in a few left the potential's cell as it was.", "The energies of the metals with a U, and of O₂, F₂ and Cl₂, each have a shift that is fitted to measured formation enthalpies.", "A label such as O1 counts that element's sites, in the structure's order.", "The formation energy is relative to hcp Zn, V's fitted energy, black P (measured enthalpies usually start from red P or else from white P, which lies higher) and O₂'s fitted energy.", "In our tests on six oxides and oxyhalides of Ti or V with one d electron, the gap in r²SCAN with a U was 0.1 to 0.7 eV too narrow in three, but about 0.8 too wide in the three whose measured gaps are only 0.1 to 0.2 eV.", "r²SCAN+U can choose the wrong magnetic order, or give one to a crystal that really has none.", "A U can give moments to a compound with one d electron that really has none, as it does the metal SrVO₃, and VO₂, whose ions really pair."], "caution": "Some of these results are doubtful; see the notes after them.", "values": {"formation_energy_eV_per_atom": -2.352, "energy_above_hull_meV_per_atom": 54, "band_gap_eV": 1.59, "gap_is_direct": true, "least_direct_gap_eV": 1.59, "density_g_per_cm3": 4.1, "volume_Å3_per_atom": 10.52, "magnetic_order": "ferromagnetic", "kind_of_order_is_decided_in_this_method": false, "net_moment_μB_per_formula_unit": 2.0, "dimensions_of_bonding": 3, "is_polar": true, "nearest_neighbours_Å": {"P–O": 1.52, "V–O": 1.64, "Zn–O": 2.19}, "neighbours": {"Zn": "6 O (2 at 2.19, 2 at 2.22 and 2 at 2.45 Å) [2 more O at 2.92 Å]", "V": "6 O (1 at 1.64 and 5 at 1.92 to 2.20 Å) [VO₆ octahedron, uneven bonds, angles 79 to 105°]", "P": "4 O at 1.52 to 1.57 Å", "O1": "2 V at 1.64 and 1.95 Å (135° apart)", "O2 and O5": "1 P at 1.53 to 1.57 Å, 1 V at 2.00 to 2.03 Å and 1 Zn at 2.22 to 2.45 Å", "O3": "1 P at 1.52 Å and 1 V at 1.92 Å (P–O–V 140°)", "O4": "1 P at 1.55 Å, 1 Zn at 2.19 Å and 1 V at 2.20 Å"}, "shortest_distances_of_other_pairs_Å": {"V–V": 3.32, "Zn–V": 3.46}, "lowest_mixture_of_other_formulas": [{"formula": "V4O5(PO4)2", "space_group": "P1", "share_of_atoms": 0.422, "formation_energy_eV_per_atom": -2.478, "structure_is_from": "the Materials Project"}, {"formula": "Zn3(PO4)2", "space_group": "C2/c", "share_of_atoms": 0.217, "formation_energy_eV_per_atom": -2.224, "structure_is_from": "the Materials Project"}, {"formula": "Zn3V4(PO4)6", "space_group": "P-1", "share_of_atoms": 0.206, "formation_energy_eV_per_atom": -2.454, "structure_is_from": "the Materials Project"}, {"formula": "VO(PO4)", "space_group": "P4/n", "share_of_atoms": 0.156, "formation_energy_eV_per_atom": -2.397, "structure_is_from": "the Materials Project"}], "energy_above_that_mixture_meV_per_atom": 54}, "structure": {"cell": {"a": 11.126, "b": 15.916, "c": 7.129}, "sites": [["Zn", "8a", 0, 0, 0], ["V", "16b", 0.1091, 0.115, 0.6254], ["P", "16b", 0.0056, 0.2927, 0.5087], ["O", "16b", 0.0091, 0.4185, 1.0098], ["O", "16b", 0.0082, 0.1401, 0.8566], ["O", "16b", 0.0194, 0.339, 0.6935], ["O", "16b", 0.1136, 0.2339, 0.4686], ["O", "16b", 0.1103, 0.2625, 0.0299]], "relaxed_in": "r²SCAN+U (U = 1 eV on V)", "before_relaxation": {"source": "a calculated one from the Alexandria database", "space_group": "Fdd2", "cell": {"a": 11.21, "b": 16.371, "c": 7.195}, "sites": [["Zn", "8a", 0, 0, 0], ["V", "16b", 0.1165, 0.12, 0.6148], ["P", "16b", 0.0009, 0.2909, 0.4954], ["O", "16b", 0.0031, 0.418, 0.9933], ["O", "16b", 0.0121, 0.1507, 0.8301], ["O", "16b", 0.0146, 0.344, 0.6694], ["O", "16b", 0.1116, 0.2335, 0.4624], ["O", "16b", 0.1124, 0.265, 0.0244]]}}, "notes_on_the_results": {"notes": ["Through its 6 O, Zn shares edges with 2 V, and corners with 2 V and 6 P. Through its 6 O, V shares an edge with 1 Zn, and corners with 1 Zn, 2 V (V–O–V 135°) and 4 P. Through its 4 O, P shares corners with 3 Zn and 4 V.", "No other structure of this formula was found to lie lower.", "The magnetic order is undecided, since the lowest states are too close to rank with confidence.", "Occupations of the d shells' natural orbitals, out of 1 for each spin, with U = 1 eV on V: V, majority 0.98, 0.36, 0.28, 0.27, 0.23 and minority 0.32, 0.22, 0.21, 0.20, 0.07.", "The electrons with a U may settle in several states, and this is the lowest that a search found in this cell.", "The band gap is direct, at a point near k = (0, 0.67, 0). Both edges of the gap belong to the majority spin. The valence bands are as high at a point near k = (0, 0, 0.7), to within 0.01 eV. Here k is in the reciprocal axes of the conventional cell."]}, "run_times": {"relaxation_and_ground_state": ["The learned potential PET-OMat, first guess at the structure, which DFT may not use (30 atoms): 13 s on 4 vCPUs (AMD EPYC).", "r²SCAN+U single point, 6 runs (30 atoms): from 14 s (32 k-points, light settings) to 46 s (32 k-points, spin-polarised) on 4 vCPUs (AMD EPYC), summing to 3.0 min.", "r²SCAN+U single point, 13 runs (spin-polarised): from 13 s (30 atoms, 32 k-points, light settings) to 69 s (30 atoms, 135 k-points) on 16 vCPUs (AMD EPYC), summing to 5.6 min.", "r²SCAN+U search for the lowest filling of the orbitals, 2 runs (30 atoms, 12 k-points, spin-polarised, light settings): 28 to 35 s each on 4 vCPUs (AMD EPYC).", "r²SCAN+U relaxation (30 atoms, 32 k-points, spin-polarised, 11 steps): 44 s on 16 vCPUs (AMD EPYC).", "r²SCAN+U single point with band energies, 2 runs (30 atoms, 135 k-points, spin-polarised): 43 s (bands at 16 k-points) and 56 s (bands at 53 k-points) on 16 vCPUs (AMD EPYC).", "Together these used 2.4 vCPU-hours."]}}